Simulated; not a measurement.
{"material": "amorphous Si₅₂B₃₄Mg₁₄ oxide", "nominal_atomic_percent": {"B": 12.64, "Mg": 5.2, "O": 62.83, "Si": 19.33}, "how_its_cells_were_made": "The learned potential PET-MAD-S 1.6 cooled 6 melts of about 98 atoms (starting temperature 4000 to 4400 K) at 110 to 120 K/ps, with its pressure corrected to DFT's, to 45% of their starting temperature, and then to 300 K in a few ps. VASP, in r²SCAN+rVV10 without spin, then relaxed each glass's atoms and volume at 0 K. Springs kept the hot anions from pairing. So fast a quench leaves more disorder than a real glass has, and the composition may really crystallise or unmix.", "cell": "Number 5 of 6. One cell's values scatter about the glass's.", "atoms_in_the_cell": {"B": 12, "Mg": 6, "O": 62, "Si": 19}, "structure": {"method": "A learned potential's quench, last relaxed in r²SCAN+rVV10 by our DFT code.", "cubic_cell_side_angstrom": 11.125, "positions_angstrom": {"B": [[8.8, 11.0, 7.98], [1.76, 10.1, 6.64], [10.39, 10.12, 6.25], [5.13, 5.9, 7.14], [5.69, 5.28, 9.41], [8.05, 7.09, 7.8], [9.89, 8.86, 1.79], [2.26, 5.33, 4.63], [5.22, 1.61, 4.95], [0.74, 1.2, 9.4], [10.77, 1.03, 2.44], [3.61, 7.98, 0.33]], "Mg": [[4.39, 10.16, 9.42], [5.76, 0.56, 7.94], [3.17, 7.9, 3.36], [3.73, 10.65, 4.29], [6.38, 1.21, 2.35], [7.6, 9.91, 1.01]], "O": [[6.6, 4.73, 10.28], [7.61, 0.11, 4.26], [4.1, 8.23, 1.62], [8.69, 0.23, 9.28], [9.22, 7.6, 1.65], [7.95, 7.38, 3.98], [0.36, 0.13, 10.15], [5.15, 7.18, 6.68], [7.2, 8.09, 8.17], [0.56, 2.48, 9.82], [3.91, 0.83, 8.49], [10.27, 1.81, 1.47], [9.49, 9.9, 5.24], [7.69, 0.7, 0.64], [10.02, 9.49, 0.44], [6.16, 10.96, 9.77], [7.42, 5.59, 2.15], [2.4, 6.33, 3.81], [2.93, 2.61, 6.75], [1.31, 0.99, 8.16], [6.04, 5.48, 8.11], [9.42, 4.02, 2.64], [10.17, 6.49, 5.0], [2.19, 4.54, 10.24], [4.22, 4.99, 6.69], [8.01, 6.66, 6.5], [10.89, 5.05, 9.56], [2.13, 9.19, 7.59], [0.83, 0.39, 2.27], [5.8, 10.48, 1.79], [7.99, 4.84, 4.6], [5.16, 2.86, 5.47], [8.94, 6.57, 8.69], [1.51, 9.6, 0.69], [8.85, 9.8, 2.52], [0.15, 4.06, 0.76], [9.95, 10.44, 7.51], [5.12, 9.7, 7.69], [3.01, 4.15, 4.56], [4.83, 9.02, 3.84], [2.68, 11.1, 6.24], [1.38, 5.35, 5.71], [6.75, 9.2, 5.81], [2.8, 6.86, 0.29], [6.7, 8.16, 1.83], [5.7, 0.62, 5.89], [7.73, 0.16, 7.11], [4.8, 1.13, 3.78], [8.74, 3.49, 0.14], [0.32, 7.35, 7.18], [2.29, 6.79, 8.79], [0.49, 8.64, 9.54], [6.97, 2.97, 2.85], [0.58, 10.06, 5.97], [10.34, 4.95, 7.03], [8.63, 3.95, 8.69], [11.05, 8.94, 2.61], [4.47, 5.65, 9.84], [7.0, 2.24, 9.65], [2.34, 9.69, 3.33], [10.06, 0.79, 3.61], [3.95, 8.69, 10.42]], "Si": [[1.29, 7.96, 8.32], [2.76, 1.18, 7.46], [9.11, 10.66, 3.85], [3.8, 3.67, 5.86], [0.05, 6.06, 6.19], [7.02, 10.76, 5.7], [5.37, 9.04, 2.33], [0.29, 9.74, 10.73], [7.75, 3.64, 10.0], [7.39, 0.75, 10.21], [6.0, 8.52, 7.11], [0.69, 4.0, 10.37], [9.9, 3.36, 1.26], [2.92, 5.98, 10.06], [1.17, 9.92, 2.27], [8.55, 6.3, 5.03], [9.7, 5.14, 8.49], [7.85, 4.26, 3.06], [7.86, 7.12, 2.39]]}}, "density": {"method": "The volume that VASP's r²SCAN+rVV10 gave after the learned potential's quench.", "known_error": "It was 4% from the measured density (root mean square) in 45 oxide glasses and dense films.", "g_per_cm3": 2.17}, "thermal_conductivity": {"method": "Calculated by the harmonic theory of Allen and Feldman, in r²SCAN+rVV10 without spin, by our plane-wave PAW DFT code. That relaxed the cell's atoms again at its volume, to 0.003 eV/Å, and found its force constants by perturbation theory, at 500 eV and Γ. They were interpolated to 4×4×4 wavevectors, with the long-ranged forces of the Born charges. A mode's diffusivity sums its couplings to the others by the heat flux, and we gave that sum's delta function a Gaussian's standard deviation of 1.6 meV, which is four spacings of the lower half of the modes. The modes have Bose–Einstein statistics, and the structure is frozen at every temperature. Anharmonicity, the long free paths of sound waves, any electrons' heat and a film's interfaces are left out.", "known_error": "It usually reads low, and it failed its check on films. For about 55 bulk oxide glasses at room temperature, it gave a median 0.8 of the measured value, and 0.65 to 1.1 for eight in ten. About a quarter of those were measured as diffusivities, which we multiplied by our own heat capacities. For 19 oxide and nitride films the median was 0.8 too, but that range was 0.5 to 1.6, and it predicted the changes between one laboratory's films no better than assuming none. In–Zn and In–Ga–Zn oxides read 0.45 to 0.75, and no oxide of Hf or Zr could be checked. Other temperatures are nearly unchecked, and the cold values can be much lower still, as Si₃N₄'s was at 100 K.", "at_300_k_w_per_m_k": 0.764, "along_x_y_and_z_at_300_k_w_per_m_k": [0.788, 0.838, 0.665], "by_temperature_w_per_m_k": {"100 K": 0.385, "150 K": 0.529, "200 K": 0.631, "250 K": 0.706, "300 K": 0.764, "400 K": 0.845, "500 K": 0.897, "600 K": 0.932}}, "dielectric_response": {"method": "Perturbation theory in r²SCAN+rVV10 by our DFT code, on a shifted 2×2×2 mesh, with the ions' part from the harmonic modes at Γ. One soft mode can dominate that part in a cell.", "known_error": "These weren't themselves checked against measurements. In 356 oxide cells both constants were a median 2% above those of a method in VASP, whose static constant erred by about 25% against measured oxides. That one was 1.6 to 1.8 times too high for five of nine films with much La or Zr, and only 0.4 to 0.6 of the four highest measured constants, those of Nb₂O₅, SrTa₂O₆, LaLuO₃ and a bismuth borate.", "electronic_dielectric_constant": 2.2, "static_dielectric_constant": 4.58, "mean_born_charges_e": {"B": 2.26, "Mg": 1.99, "O": -1.6, "Si": 3.16}}, "run_times": ["r²SCAN+rVV10 relaxation, perturbation theory with a field and Allen–Feldman sums in our DFT code (99 atoms): 390 s on 16 vCPUs (AMD EPYC)."]}